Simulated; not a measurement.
{"formula": "V0.25Rh0.75O2", "space_group": "Pmma", "property": "random alloy", "of": {"alloy": "V1-xRhxO2", "x": 0.75}, "method": {"name": "r²SCAN+U (U = 1 eV on V) on a special quasirandom cell of 48 atoms, at 0 K and without the entropy of mixing", "program": "The DFT code, and icet 4.0 for the arrangement", "known_error": "We have no test on such alloys, and in our tests on eight alloys of two metals, the mixing energy missed the measured or fitted one by 17 meV per atom on average, and by 48 in Cu–Au."}, "notes": ["r²SCAN+U can choose the wrong magnetic order for an end member, or give one to a crystal that really has none.", "Spin–orbit coupling is left out, though it is strong on Rh, and can change or remove the moments, and with them the order and any gap.", "The cell holds only 4 V atoms, so it is a rough stand-in for a random alloy.", "The distances are means over each shared site's 6 nearest atoms.", "V is spread evenly over 2 kinds of site, though real atoms may prefer one.", "The formation energy is relative to fcc Rh, V's fitted energy and O₂'s fitted energy.", "Our list of phases has no other structure of this formula, so none was compared."], "caution": "Some of these results are doubtful; see the notes after them.", "structure": {"cell": {"a": 6.35, "b": 3.043, "c": 6.362}, "sites": [[{"V": 0.25, "Rh": 0.75}, "2e", 0.25, 0, 0.2468], [{"V": 0.25, "Rh": 0.75}, "2f", 0.25, 0.5, 0.7472], ["O", "2e", 0.25, 0, 0.5538], ["O", "2e", 0.25, 0, 0.9436], ["O", "4j", 0.0548, 0.5, 0.249]], "relaxed_in": "r²SCAN+U", "starting_structure": "one between the relaxed VO2 and RhO2, both begun in the structure of VO2, which is a calculated one from the Materials Project"}, "values": {"mixing_energy_meV_per_atom": 5.2, "interaction_parameter_eV_per_shared_site": 0.084, "formation_energy_eV_per_atom": -1.4, "net_spin_moment_μB_per_atom": null, "mean_sizes_of_spin_moments_in_atomic_spheres_μB": {"Rh": 0.22, "V": 0.57, "O": 0.06}, "density_g_per_cm3": 6.59, "volume_Å3_per_atom": 10.24, "volume_above_vegards_law_percent": -0.1, "mean_nearest_neighbour_distances_Å": {"V–O": 1.91, "Rh–O": 1.97}}, "ground_state": {"method": "r²SCAN+U", "program": "dft", "energy_above_hull_meV_per_atom": 20}, "notes_on_the_results": {"notes": ["The cell has no gap in r²SCAN+U, so HSE06 wasn't run.", "Among measured and predicted phases the hull is of RhO2 (P4_2/mnm) and RhVO4 (Cmcm), and lies 15 meV per atom below the end members in this structure, from which the mixing energy is taken.", "The mixing energy takes the end members on the cell's own k-points, and would be 5.3 meV per atom with them on their usual meshes. In our tests on small cells of metals, the k-points left errors of up to 4 meV per atom in the mixing energy.", "The cell's spins were started in the antiferromagnetic order that was found for RhO2, with its ions' orbitals filled as in the end members. Another cell, which was started in VO2's order, gave a mixing energy of 5.4 meV per atom, at x = 0.75. No other start was tried, so a lower state may exist, and a real alloy's spins may be disordered. The mixing energy is taken from each end member's own lowest state, which for VO2 is ferromagnetic.", "The cell's net moment of 0.05 μB per atom doesn't count as a value, since it depends on how this one arrangement shares the atoms between the two directions of spin.", "The cell comes out as a metal with its U, which suits insulators: a U favours moments, and an order of charges or orbitals that would open a gap can be missed.", "A U can give moments to a compound with one d electron that really has none, as it does the metal SrVO₃, and VO₂, whose ions really pair. An end member here has similarly small moments, so the alloy's values may share that doubt.", "The structure is the supercell's average, in VO2's symmetry, and the atoms lie up to 0.12 Å from its sites. A learned potential took the relaxation's first steps, and DFT finished it."]}, "run_times": {"this_property": ["r²SCAN+U single point, 22 runs: from 5 s (6 atoms, 300 k-points, light settings) to 25 s (24 atoms, 100 k-points, spin-polarised, light settings) on 4 vCPUs (AMD EPYC), summing to 4.5 min.", "r²SCAN+U single point, 10 runs (spin-polarised): from 6 s (24 atoms, 80 k-points, light settings) to 8.6 min (48 atoms, 192 k-points) on 16 vCPUs (AMD EPYC), summing to 18 min.", "r²SCAN+U search for the lowest filling of the orbitals, 2 runs (spin-polarised, light settings): 15 s (6 atoms, 54 k-points) and 23 s (24 atoms, 18 k-points) on 4 vCPUs (AMD EPYC).", "r²SCAN+U relaxation, 3 runs (6 atoms): from 10 s (300 k-points, 8 steps) to 14 s (648 k-points, 5 steps) on 4 vCPUs (AMD EPYC), summing to 38 s.", "r²SCAN+U relaxation, 5 runs (spin-polarised): from 14 s (12 atoms, 160 k-points, 6 steps) to 12 min (48 atoms, 72 k-points, 4 steps) on 16 vCPUs (AMD EPYC), summing to 18 min.", "r²SCAN+U single point with band energies, 2 runs (12 atoms, 330 k-points, spin-polarised): 9 s (bands at 34 k-points) and 12 s (bands at 197 k-points) on 16 vCPUs (AMD EPYC).", "r²SCAN+U single point with band energies (12 atoms, 330 k-points, bands at 7 k-points, spin-polarised): 27 s on 4 vCPUs (AMD EPYC).", "The learned potential PET-MAD, first guess at the structure, which DFT may not use (24 atoms): 21 s on 4 vCPUs (AMD EPYC).", "r²SCAN single point, 3 runs (24 atoms): from 15 s (112 k-points, light settings) to 21 s (40 k-points, spin-polarised) on 4 vCPUs (AMD EPYC), summing to 56 s.", "r²SCAN single point, 36 runs (spin-polarised): from 8 s (24 atoms, 128 k-points, light settings) to 49 s (48 atoms, 81 k-points, light settings) on 16 vCPUs (AMD EPYC), summing to 13 min.", "r²SCAN relaxation, 9 runs (24 atoms): from 13 s (72 k-points, spin-polarised, 2 steps) to 48 s (360 k-points, spin-polarised, 5 steps) on 16 vCPUs (AMD EPYC), summing to 4.0 min.", "r²SCAN single point with band energies (24 atoms, 360 k-points, bands at 187 k-points, spin-polarised): 57 s on 16 vCPUs (AMD EPYC).", "The learned potential PET-OMat, relaxations of the shaken end members, with the choice of their supercell (48 atoms): 28 s on 4 vCPUs (AMD EPYC).", "icet and the learned potential PET-OMat, search for a special quasirandom structure, and its relaxation to start DFT from (48 atoms): 29 s on 4 vCPUs (Intel Xeon).", "r²SCAN+U relaxation, unconverged, 4 runs (48 atoms, 72 k-points, spin-polarised, 6 steps): 9.8 to 30 min each on 16 vCPUs (AMD EPYC), summing to 87 min.", "Together these used 38 vCPU-hours.", "Its runs, timed or not, include those on its pure end members."]}}